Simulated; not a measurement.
{"series": "Guests put into the same voids of amorphous WN, in which only the guest changes", "guest": "Cu", "host": "amorphous WN", "what": "One extra Cu atom, put in turn into each cell's roomiest void and the roomiest that lies 4.5 Å or more from that, and the lowest way that was found out of the place in which it comes to rest. That can be the site of a host atom, which it has pushed away. These are single hops, often uphill or with neighbours moving too, and not a path across the film.", "method": "Plane-wave PAW DFT in our DFT code, in neutral cells at the host's own lattice, with a Gaussian smearing of 0.1 eV and no vibrational terms. r²SCAN relaxed the atoms to about 0.025 eV/Å, and ran climbing-image elastic bands to 0.06, at the one k-point (¼, ¼, ¼) and without the program's default test that a top has only one unstable direction. Its energies are single points with a search for lower electronic states, on a shifted 2×2×2 mesh, with a smooth cutoff centred on 510 eV, and are extrapolated to no smearing. PBEsol and RPBE have the same structures, scaled to the host's volume in that functional, with no relaxation or search of their own, so a very low barrier can come out negative. They start from r²SCAN's state, or for a foreign guest from V to Ni afresh, with a moment on it.", "search": "The learned potential PET-MAD-S 1.6 let the guest fall, up to six times, to any lower state that it found within 2 Å or behind a barrier under 0.3 eV. It then pulled it in up to 16 directions until it rested in a well 2 Å or more away, and relaxed up to six of those paths. r²SCAN ran up to four of the lowest. From r²SCAN's start, the learned potential PET-MAD then made bands to up to 32 points around the guest, and r²SCAN ran up to three of the lowest. Where r²SCAN met a lower start, both searches proposed again from there, for up to six rounds in all. r²SCAN's lowest band from the last start that moves the guest 1.8 Å or more is given, with any that ends in a well preferred.", "definitions": "The solution energy is the cell's with the guest, less the host's and that of an atom of the guest's element. Where the host relaxed to a lower state once the guest was taken out, that state is the reference (host_settled_by_eV). The barrier is the path's top over its start, and the top over the element is the sum of those two. Any settling of the glass along the path counts in its top and end. An element's reference is its crystal, relaxed in each functional: face-centred cubic Cu. A rate is (kT/h) exp(−barrier/kT), with that prefactor assumed, for a guest that is already at the start. It ignores the hop back, and so is no rate of diffusion. Neighbours lie within 0.45 Å of the sum of the two covalent radii. Charges and volumes are Bader's, and are null where the program warned of unstable basins at or beside the guest, and for Be, whose charges proved erratic. Moments are Hirshfeld's, and in a host that is otherwise no magnet a small one on the cell alone may be an artefact. atoms_near lists those within 3.6 Å of the guest, by their x, y and z from it in Å. band is at the one k-point, and gives each image's distance of the guest from its start in Å, and its energy in eV. Of the other bands, an unfinished one was usually stopped as too high, so its top is no saddle, and one to no well ends under 0.05 eV below its top. band's_warnings are the program's own codes. estimated_change_at_a_relaxed_volume_eV comes from the pressures and the bulk modulus, and isn't included in any value.", "lab_check": "This missed its check. It rests on three loose measurements of Cu's activation energy, with a mark of 25% on average. The last probably includes the energy of solution, and our mean top over the element is 58% under it. We found no value that we could use for amorphous Ta–N, Ta–Si–N, Ti–Si–N, W–N or a carbide. In 32 scored cases in metallic glasses the same barrier was on average 53% off, and too low in all. So these single hops' barriers and rates shouldn't be taken for those of long-range diffusion. No solution energy was checked.", "known_errors": "Sites differ, so in nitrides and carbides a case's mean solution energy has a standard error of about 0.24 eV (34% of its typical size), and its mean barrier one of 0.23 eV (18%). In other hosts those are 0.16 eV (26%) and 0.18 eV (16%). A missed path leaves a barrier too high, and a missed site leaves a solution energy too high and usually its barrier too low. A settling of the glass that no run exposed counts as binding, and leaves a solution energy too low. The later rounds of the search lowered the first round's top by over 0.1 eV in 161 of 791 voids. In 5% of hops the motion across the top is chiefly the host's, so the barrier of the guest's own step may differ. In 15 cases, a search twice as hard from another seed moved 90 solution energies by a mean of 0.24 eV (31% of their mean size): 22 down and 14 up by over 0.1 eV, and at worst by 2.0. It moved 88 barriers by a mean of 0.29 eV (22% of their mean size): 22 down and 24 up by over 0.1 eV, and at worst by 2.5. It moved those 15 cases' mean barriers by a mean of 0.16 eV (12% of their mean size). Going from the one k-point to the mesh moved 1309 barriers of voids and vacancies by a mean of 0.05 eV (5% of their mean size), and a 3×3×3 mesh then moved 16 voids' barriers by a mean of 0.02 eV (1% of their mean size). VASP's r²SCAN, on the same structures, differed from 23 barriers by a mean of 0.005 eV (0.5% of their mean size). The test of a top's order left 13 voids' barriers unchanged, 12 of them in metallic glasses. Three more, in trial cells of nitrides, gave no comparison, as the repeat found a lower start. No larger cell was tried.", "the_host": {"cells": "3 periodic cells with no surface, chosen from four or five for a low energy and no strong Bragg peak, though so small a cell can be partly ordered or demixed. Learned potentials quenched them from the melt (NEP89, under 1 GPa, at about 200 and 500 K/ps; PET-MAD-S 1.6 at about 300 K/ps), with springs to keep hot anions from pairing. The learned PET-MAD-S 1.6 annealed each briefly and kept whichever of 360 or more local disturbances, swaps of unlike atoms among them, lowered it, and r²SCAN relaxed it to about zero stress. Such a glass can still settle further, and a deposited film can be more porous, less pure or crystalline.", "atoms_in_a_cell": {"N": 56, "W": 56}, "in_r²SCAN_without_spin": {"density_g_cm3": 14.01, "one_cell's_rough_bulk_modulus_GPa": 280, "states_at_the_Fermi_level_per_eV_and_atom": 0.3, "mean_Bader_charges_e": {"N": -1.47, "W": 1.47}}}, "over_the_voids": {"solution_energy_eV": {"count": 6, "mean": {"PBEsol": 0.65, "RPBE": 1.09}, "r²SCAN's_range": [1.45], "r²SCAN's_standard_error": 0.14, "methods'_agreement_beyond_0.05_eV": {"on_each_member's_sign": {"agree": 6, "disagree": 0}, "on_each_pair's_order": {"agree": 14, "disagree": 1}}}, "barrier_eV": {"count": 6, "mean": {"PBEsol": 0.98, "RPBE": 0.88}, "r²SCAN's_range": [0.43], "r²SCAN's_standard_error": 0.21, "methods'_agreement_beyond_0.05_eV": {"on_each_member's_sign": {"agree": 6, "disagree": 0}, "on_each_pair's_order": {"agree": 12, "disagree": 0, "too_close_to_tell": 3}}}, "top_over_the_element_eV": {"count": 6, "mean": {"r²SCAN": 1.8, "PBEsol": 1.63, "RPBE": 1.97}, "r²SCAN's_standard_error": 0.13, "methods'_agreement_beyond_0.05_eV": {"on_each_member's_sign": {"agree": 6, "disagree": 0}, "on_each_pair's_order": {"agree": 12, "disagree": 0, "too_close_to_tell": 3}}}}, "voids": [{"cell": 1, "solution_energy_eV": {"r²SCAN": 0.92, "PBEsol": 0.76, "RPBE": 1.29}, "barrier_eV": {"r²SCAN": 0.5, "RPBE": 0.5}, "top_over_the_element_eV": {"r²SCAN": 1.42, "PBEsol": 1.34, "RPBE": 1.79}, "end_over_start_eV": {"r²SCAN": 0.38, "PBEsol": 0.42, "RPBE": 0.34}, "log10_of_the_hop's_rate_per_s": {"100 °C": {"r²SCAN": 6.2, "PBEsol": 5.1, "RPBE": 6.2, "spread": 1.1}, "400 °C": {"r²SCAN": 9.4, "PBEsol": 8.8, "RPBE": 9.4, "spread": 0.6}}, "in_r²SCAN": {"start's_distance_from_the_void_Å": 2.5, "at_the_start": {"neighbours": {"N": {"count": 4, "shortest_Å": 1.96, "mean_Å": 2.08}, "W": {"count": 6, "shortest_Å": 2.53, "mean_Å": 2.88}}, "charge_e": 0.61, "volume_Å³": 10.9, "moment_μB": 0.0}, "host_atoms_displaced_over_1_Å_at_the_start": {}, "rise_in_the_cell's_pressure_on_insertion_GPa": 0.23, "estimated_change_at_a_relaxed_volume_eV": {"solution_energy": 0.0, "barrier": 0.0}, "at_the_top": {"neighbours": {"N": {"count": 4, "shortest_Å": 1.93, "mean_Å": 2.17}, "W": {"count": 6, "shortest_Å": 2.61, "mean_Å": 2.97}}, "charge_e": 0.72, "volume_Å³": 10.5, "moment_μB": 0.0, "atoms_near": "N 0.37 -0.07 1.89; N 1.50 -0.31 -1.37; N -0.48 1.81 -1.18; N -1.85 -0.76 -1.44; W -0.23 -0.06 -2.60; W -0.82 -1.79 1.81; N -2.28 -0.71 1.24; N -0.27 -2.68 0.28; W 1.59 1.78 -1.31; N -1.84 2.15 1.42; W -0.30 1.68 2.73; N 2.85 1.49 0.44; W 2.41 0.29 2.20; N -0.15 -2.20 -2.47; W -0.29 3.29 0.42; N 3.10 -1.29 1.10; W 3.27 -1.22 -0.86"}, "moving_most_across_the_top": "the guest", "at_the_end": {"neighbours": {"N": {"count": 3, "shortest_Å": 1.92, "mean_Å": 2.07}, "W": {"count": 5, "shortest_Å": 2.73, "mean_Å": 2.79}}, "charge_e": 0.67, "volume_Å³": 10.4, "moment_μB": 0.0}, "jump_Å": 2.39, "neighbours_left_behind": 7, "other_atoms_that_moved_over_1_Å": [], "band": [[0.0, 0.0], [0.5, 0.05], [0.9, 0.17], [1.3, 0.37], [1.7, 0.48], [2.1, 0.41], [2.4, 0.34]], "other_bands'_tops_eV": ["0.48", "0.53", "1.15 (unfinished)", "1.17 (unfinished)"], "moved_with_spin": false, "rise_in_the_cell's_pressure_from_start_to_top_GPa": -0.06}}, {"cell": 1, "solution_energy_eV": {"r²SCAN": 1.09, "PBEsol": 0.72, "RPBE": 1.15}, "barrier_eV": {"r²SCAN": 0.86, "PBEsol": 1.14, "RPBE": 0.99}, "top_over_the_element_eV": {"r²SCAN": 1.95, "PBEsol": 1.85, "RPBE": 2.14}, "end_over_start_eV": {"r²SCAN": 0.1, "PBEsol": 0.45, "RPBE": 0.14}, "log10_of_the_hop's_rate_per_s": {"100 °C": {"r²SCAN": 1.2, "PBEsol": -2.4, "RPBE": -0.4, "spread": 3.6}, "400 °C": {"r²SCAN": 6.7, "PBEsol": 4.6, "RPBE": 5.8, "spread": 2.1}}, "host_settled_by_eV": {"r²SCAN": 0.12}, "in_r²SCAN": {"start's_distance_from_the_void_Å": 0.2, "at_the_start": {"neighbours": {"N": {"count": 2, "shortest_Å": 1.92, "mean_Å": 2.03}, "W": {"count": 10, "shortest_Å": 2.59, "mean_Å": 2.93}}, "charge_e": 0.26, "volume_Å³": 10.9, "moment_μB": 0.0, "atoms_near": "N -1.61 0.52 -0.90; N 1.20 1.67 -0.60; W 1.29 -0.90 2.06; N 2.49 -0.66 0.47; W -1.51 -1.59 1.58; N 0.29 -2.46 1.12; W 1.62 -2.13 -0.62; W -0.50 2.07 -1.75; W -1.92 1.94 0.64; N 1.26 1.18 2.23; W -1.89 -1.49 -1.46; N -0.10 -2.34 -1.65; W 0.49 2.73 0.99; N -2.35 0.38 2.03; N 0.32 0.73 -3.08; W -0.60 0.66 3.16; W 1.91 -0.11 -2.69; N -3.00 -1.45 0.25; W 3.20 1.00 -0.39"}, "host_atoms_displaced_over_1_Å_at_the_start": {"N": 1}, "rise_in_the_cell's_pressure_on_insertion_GPa": 0.76, "estimated_change_at_a_relaxed_volume_eV": {"solution_energy": -0.01, "barrier": -0.03}, "at_the_top": {"neighbours": {"N": {"count": 3, "shortest_Å": 1.86, "mean_Å": 1.98}, "W": {"count": 6, "shortest_Å": 2.41, "mean_Å": 2.74}}, "charge_e": 0.56, "volume_Å³": 10.2, "moment_μB": 0.0}, "moving_most_across_the_top": "the guest", "at_the_end": {"neighbours": {"N": {"count": 4, "shortest_Å": 1.88, "mean_Å": 2.12}, "W": {"count": 7, "shortest_Å": 2.6, "mean_Å": 2.81}}, "charge_e": 0.49, "volume_Å³": 9.9, "moment_μB": 0.0}, "jump_Å": 3.34, "neighbours_left_behind": 9, "other_atoms_that_moved_over_1_Å": [], "band": [[0.0, 0.0], [0.1, 0.03], [0.7, 0.22], [1.6, 0.64], [2.5, 0.87], [3.2, 0.74], [3.2, 0.48], [3.3, 0.23]], "other_bands'_tops_eV": ["0.87", "0.90", "0.90", "1.22 (unfinished)", "3.11 (unfinished)"], "moved_with_spin": false, "rise_in_the_cell's_pressure_from_start_to_top_GPa": 0.9}}, {"cell": 2, "solution_energy_eV": {"r²SCAN": 1.45, "PBEsol": 1.16, "RPBE": 1.49}, "barrier_eV": {"r²SCAN": 0.43, "PBEsol": 0.55, "RPBE": 0.47}, "top_over_the_element_eV": {"r²SCAN": 1.89, "RPBE": 1.96}, "end_over_start_eV": {"r²SCAN": -0.04, "PBEsol": 0.19, "RPBE": 0.17}, "log10_of_the_hop's_rate_per_s": {"100 °C": {"r²SCAN": 7.1, "PBEsol": 5.5, "RPBE": 6.5, "spread": 1.6}, "400 °C": {"r²SCAN": 9.9, "PBEsol": 9.0, "RPBE": 9.6, "spread": 0.9}}, "in_r²SCAN": {"start's_distance_from_the_void_Å": 3.1, "at_the_start": {"neighbours": {"N": {"count": 2, "shortest_Å": 1.86, "mean_Å": 1.87}, "W": {"count": 6, "shortest_Å": 2.56, "mean_Å": 2.69}}, "charge_e": 0.26, "volume_Å³": 12.1, "moment_μB": 0.0}, "host_atoms_displaced_over_1_Å_at_the_start": {}, "rise_in_the_cell's_pressure_on_insertion_GPa": 1.48, "estimated_change_at_a_relaxed_volume_eV": {"solution_energy": -0.04, "barrier": -0.01}, "at_the_top": {"neighbours": {"N": {"count": 4, "shortest_Å": 1.92, "mean_Å": 2.15}, "W": {"count": 7, "shortest_Å": 2.52, "mean_Å": 2.87}}, "charge_e": 0.53, "volume_Å³": 11.1, "moment_μB": 0.0}, "moving_most_across_the_top": "the guest", "at_the_end": {"neighbours": {"N": {"count": 4, "shortest_Å": 2.05, "mean_Å": 2.24}, "W": {"count": 7, "shortest_Å": 2.74, "mean_Å": 2.92}}, "charge_e": 0.64, "volume_Å³": 10.9, "moment_μB": 0.0}, "jump_Å": 2.91, "neighbours_left_behind": 5, "other_atoms_that_moved_over_1_Å": [], "band": [[0.0, 0.0], [0.2, 0.02], [0.8, 0.36], [1.4, 0.17], [2.0, 0.09], [2.4, 0.0], [2.9, -0.08]], "other_bands'_tops_eV": ["0.36", "0.36", "1.61 (unfinished)"], "moved_with_spin": false, "rise_in_the_cell's_pressure_from_start_to_top_GPa": 0.17}}, {"cell": 2, "solution_energy_eV": {"PBEsol": 0.13, "RPBE": 0.73}, "barrier_eV": {"PBEsol": 1.82, "RPBE": 1.52}, "top_over_the_element_eV": {"PBEsol": 1.95, "RPBE": 2.25}, "end_over_start_eV": {"PBEsol": 1.29, "RPBE": 0.95}, "log10_of_the_hop's_rate_per_s": {"100 °C": {"r²SCAN": -10.1, "PBEsol": -11.6, "RPBE": -7.7, "spread": 3.9}, "400 °C": {"r²SCAN": 0.4, "PBEsol": -0.4, "RPBE": 1.7, "spread": 2.1}}, "in_r²SCAN": {"start's_distance_from_the_void_Å": 0.5, "at_the_start": {"neighbours": {"N": {"count": 2, "shortest_Å": 2.07, "mean_Å": 2.09}, "W": {"count": 6, "shortest_Å": 2.62, "mean_Å": 2.74}}, "charge_e": 0.27, "volume_Å³": 11.9, "moment_μB": 0.0}, "host_atoms_displaced_over_1_Å_at_the_start": {}, "rise_in_the_cell's_pressure_on_insertion_GPa": -0.33, "estimated_change_at_a_relaxed_volume_eV": {"solution_energy": 0.0, "barrier": -0.05}, "at_the_top": {"neighbours": {"N": {"count": 5, "shortest_Å": 1.84, "mean_Å": 2.18}, "W": {"count": 6, "shortest_Å": 2.51, "mean_Å": 2.74}}, "charge_e": 0.6, "volume_Å³": 9.6, "moment_μB": 0.0}, "moving_most_across_the_top": "the guest", "at_the_end": {"neighbours": {"N": {"count": 2, "shortest_Å": 1.89, "mean_Å": 1.96}, "W": {"count": 7, "shortest_Å": 2.52, "mean_Å": 2.75}}, "charge_e": 0.37, "volume_Å³": 10.5, "moment_μB": 0.0}, "jump_Å": 4.43, "neighbours_left_behind": 8, "other_atoms_that_moved_over_1_Å": [], "band": [[0.0, 0.0], [0.3, 0.09], [0.9, 0.49], [1.6, 1.05], [2.3, 1.48], [2.8, 1.66], [3.3, 1.55], [3.9, 1.37], [4.4, 1.11]], "other_bands'_tops_eV": ["1.66", "1.70", "1.72", "2.57 (unfinished)"], "moved_with_spin": false, "rise_in_the_cell's_pressure_from_start_to_top_GPa": 2.0}}, {"cell": 3, "doubts": ["Some of these results are doubtful; see the notes after them."], "solution_energy_eV": {"PBEsol": 0.49, "RPBE": 0.89}, "barrier_eV": {"PBEsol": 1.24, "RPBE": 1.24}, "top_over_the_element_eV": {"PBEsol": 1.74, "RPBE": 2.13}, "end_over_start_eV": {"PBEsol": 0.5, "RPBE": 0.13}, "log10_of_the_hop's_rate_per_s": {"100 °C": {"r²SCAN": -4.9, "PBEsol": -3.9, "RPBE": -3.8, "spread": 1.1}, "400 °C": {"r²SCAN": 3.3, "PBEsol": 3.8, "RPBE": 3.9, "spread": 0.6}}, "in_r²SCAN": {"start's_distance_from_the_void_Å": 1.5, "at_the_start": {"neighbours": {"N": {"count": 3, "shortest_Å": 1.92, "mean_Å": 2.02}, "W": {"count": 6, "shortest_Å": 2.62, "mean_Å": 2.81}}, "charge_e": 0.51, "volume_Å³": 11.0, "moment_μB": 0.0}, "host_atoms_displaced_over_1_Å_at_the_start": {}, "rise_in_the_cell's_pressure_on_insertion_GPa": 0.91, "estimated_change_at_a_relaxed_volume_eV": {"solution_energy": -0.01, "barrier": 0.0}, "at_the_top": {"neighbours": {"N": {"count": 3, "shortest_Å": 1.97, "mean_Å": 2.03}, "W": {"count": 6, "shortest_Å": 2.6, "mean_Å": 2.8}}, "charge_e": 0.5, "volume_Å³": 11.1, "moment_μB": 0.0}, "moving_most_across_the_top": "W, 3.7 Å from the guest", "at_the_end": {"neighbours": {"N": {"count": 3, "shortest_Å": 1.88, "mean_Å": 2.11}, "W": {"count": 7, "shortest_Å": 2.49, "mean_Å": 2.87}}, "charge_e": 0.28, "volume_Å³": 11.7, "moment_μB": 0.0}, "jump_Å": 2.54, "neighbours_left_behind": 5, "other_atoms_that_moved_over_1_Å": ["W 2.0", "N 1.1"], "band": [[0.0, 0.0], [0.1, 0.68], [0.1, 1.36], [0.1, 1.09], [0.2, 1.17], [0.2, 1.01], [0.2, 0.99], [0.3, 0.96], [1.3, 1.23], [2.1, 0.83], [2.5, 0.49]], "other_bands'_tops_eV": ["2.06", "2.87 (unfinished)", "2.24 (unfinished)"], "moved_with_spin": false, "rise_in_the_cell's_pressure_from_start_to_top_GPa": -0.13}, "notes_on_the_results": {"doubts": ["The motion across the top is chiefly that of other atoms, so the barrier of the hopping atom's own step may differ."]}}, {"cell": 3, "log10_of_the_hop's_rate_per_s": {"100 °C": {"r²SCAN": 5.1, "PBEsol": 5.3, "RPBE": 5.5, "spread": 0.4}, "400 °C": {"r²SCAN": 8.8, "PBEsol": 9.0, "RPBE": 9.1, "spread": 0.3}}, "in_r²SCAN": {"start's_distance_from_the_void_Å": 2.3, "at_the_start": {"neighbours": {"N": {"count": 3, "shortest_Å": 1.93, "mean_Å": 2.03}, "W": {"count": 7, "shortest_Å": 2.48, "mean_Å": 2.79}}, "charge_e": 0.26, "volume_Å³": 10.9, "moment_μB": 0.0}, "host_atoms_displaced_over_1_Å_at_the_start": {}, "rise_in_the_cell's_pressure_on_insertion_GPa": 1.47, "estimated_change_at_a_relaxed_volume_eV": {"solution_energy": -0.03, "barrier": -0.01}, "at_the_top": {"neighbours": {"N": {"count": 3, "shortest_Å": 1.84, "mean_Å": 1.91}, "W": {"count": 8, "shortest_Å": 2.47, "mean_Å": 2.96}}, "charge_e": 0.59, "volume_Å³": 10.5, "moment_μB": 0.0, "atoms_near": "N -1.69 -0.70 0.25; N -0.03 1.42 -1.31; N 1.17 0.67 1.43; W 1.54 1.93 -0.22; W -0.99 -2.60 0.40; N 1.81 -2.16 -0.20; N 0.09 -2.02 2.00; N -0.82 -2.19 -1.67; W 2.66 -0.53 1.02; W 0.28 -0.75 -2.79; W 0.03 -0.19 2.91; W -2.52 -0.78 -1.61; W -2.92 0.21 1.38; W -0.92 3.19 -0.66; N 0.38 3.29 0.93; N 2.21 -0.48 -2.61"}, "moving_most_across_the_top": "the guest", "at_the_end": {"neighbours": {"N": {"count": 4, "shortest_Å": 1.96, "mean_Å": 2.07}, "W": {"count": 6, "shortest_Å": 2.54, "mean_Å": 2.82}}, "charge_e": 0.59, "volume_Å³": 9.5, "moment_μB": 0.0}, "jump_Å": 2.06, "neighbours_left_behind": 4, "other_atoms_that_moved_over_1_Å": [], "band": [[0.0, 0.0], [0.3, 0.13], [0.7, 0.31], [1.1, 0.5], [1.4, 0.58], [1.8, 0.52], [2.1, 0.47]], "other_bands'_tops_eV": ["1.70 (unfinished)", "2.42 (unfinished)", "3.53 (unfinished)"], "moved_with_spin": false, "rise_in_the_cell's_pressure_from_start_to_top_GPa": 0.3}}], "run_times": ["a search for paths on the learned potential PET-MAD-S 1.6 (113 atoms): 2,098 s on 16 vCPUs (AMD EPYC).", "r²SCAN relaxations and elastic bands in our DFT code, for a guest in a void, 15 runs (113 atoms): 27 to 115 s each on one H200.", "searches for saddles and their ends with the learned potential PET-MAD, and not DFT, 8 runs (113 atoms): 740 to 5,214 s each on 16 vCPUs (AMD EPYC, Intel Xeon).", "searches for lower electronic states, and single points in r²SCAN, PBEsol and RPBE, in our DFT code, 9 runs (112 to 113 atoms): 27 to 106 s each on one H200.", "a search for paths on the learned potential PET-MAD-S 1.6 (113 atoms): 4,100 s on 4 vCPUs (AMD EPYC).", "r²SCAN relaxation of an element's crystal in our DFT code (1 atoms): 9 s on 8 vCPUs (AMD EPYC).", "PBEsol relaxation of an element's crystal in our DFT code (1 atoms): 7 s on 8 vCPUs (AMD EPYC).", "RPBE relaxation of an element's crystal in our DFT code (1 atoms): 8 s on 8 vCPUs (AMD EPYC).", "searches for lower electronic states, and single points in r²SCAN, PBEsol and RPBE, in our DFT code, 2 runs (112 atoms): 30 to 36 s each on one H100."]}